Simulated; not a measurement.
{"formula": "TaSi2", "space_group": "P6_422", "property": "relaxed structure and ground state", "method": {"name": "vdW-DF-cx", "program": "VASP 6.6.1", "in_general": "The crystal is relaxed with density functional theory in VASP, a plane-wave PAW code, using vdW-DF-cx, a nonlocal van der Waals functional, with spin. DFT starts from a learned potential's guess (PET-MAD or PET-OMat) where that lies near the starting structure, and from the starting structure too where the guess goes far. A few collinear magnetic orders are tried wherever a moment survives, and the relaxation keeps the starting symmetry unless such an order lowers it. All this is at 0 K, for perfectly ordered crystals, without zero-point energy, spin–orbit coupling or a Hubbard U. VASP gives the energies, forces and stresses, and our own optimiser moves the atoms and the cell, with the stress corrected for the finite cutoff."}, "structure": {"cell": {"a": 4.777, "c": 6.575}, "sites": [["Ta", "3c", 0.5, 0, 0], ["Si", "6i", 0.1593, 0.3186, 0]], "relaxed_in": "vdW-DF-cx", "starting_structure": "a measured one from the Crystallography Open Database", "before_relaxation": {"space_group": "P6_422", "cell": {"a": 4.784, "c": 6.57}, "sites": [["Ta", "3c", 0.5, 0, 0], ["Si", "6i", 0.159, 0.318, 0]]}}, "values": {"volume_Å3_per_atom": 14.44, "density_g_per_cm3": 9.09, "formation_energy_eV_per_atom": -0.527, "band_gap_eV": 0.0, "magnetic_order": "none"}, "measured": ["Measured at an unlisted temperature: a = 4.784 Å and c = 6.570 Å (Materials Research Society Symposia Proceedings 646 N4.3.1, 2001; COD 1532207). The relaxed volume is 0.2% smaller. In the measured cell, the relaxed fractional coordinates put every atom within 0.01 Å of its measured place."], "notes_on_the_results": {"notes": ["Relaxed TaSi₂: space group P6_422, 9 atoms in the primitive cell, 14.44 Å³ per atom, 9.09 g/cm³", "Neighbours: Ta has 10 Si (4 at 2.61, 4 at 2.73 and 2 at 2.82 Å) and 4 Ta at 3.24 Å. Si has 5 Si (2 at 2.56, 1 at 2.64 and 2 at 2.82 Å) and 5 Ta (2 at 2.61, 2 at 2.73 and 1 at 2.82 Å).", "Formation energy: −0.527 eV per atom, from bcc Ta (space group Im-3m) and Si (space group Fd-3m).", "Magnetism: no moments. No lower state came from starting with parallel spins.", "Band gap (vdW-DF-cx): none, so it is a metal. The density of states at the Fermi level, averaged over about 0.1 eV, is 0.36 per eV per atom."]}, "run_times": {"this_calculation": ["VASP, vdW-DF-cx single point, 4 runs (9 atoms): from 21 s (245 k-points, light settings) to 42 s (486 k-points) on 16 vCPUs (AMD EPYC), summing to 2.0 min.", "The learned potential PET-OMat, finite-difference Hessian to precondition DFT's relaxation, 2 runs (9 atoms): 11 to 12 s each on 4 vCPUs (AMD EPYC).", "VASP, vdW-DF-cx relaxation, 2 runs (9 atoms): 65 s (245 k-points, 4 steps) and 87 s (486 k-points, 3 steps) on 16 vCPUs (AMD EPYC).", "VASP, vdW-DF-cx single point with band energies (9 atoms, 384 k-points, bands at 100 k-points): 57 s on 16 vCPUs (AMD EPYC).", "Together these used 90 vCPU-minutes."]}}